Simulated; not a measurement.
{"formula": "Sr4Mg3Ga", "space_group": "P4/mmm", "property": "plasma frequency and Fermi velocity", "method": {"name": "r²SCAN", "program": "The DFT code and BoltzTraP2 26.3.1", "known_error": "In our tests on 28 metals, its plasma frequencies missed the measured ones by 13% in the median and were mostly too high, most of all in the magnets Fe and FeSn, at 1.7 and 2.6 times the measured."}, "notes": ["BoltzTraP2 interpolated the bands from 207 irreducible k-points. The sums over the Fermi surface are at 300 K, without spin–orbit coupling. The plasma frequency is Drude's, unscreened. All electrons are taken to have one mean free path λ, which isn't calculated. Correlations that make electrons heavier are left out."], "structure": {"cell": {"a": 4.046, "c": 16.946}, "sites": [["Sr", "2g", 0, 0, 0.1304], ["Sr", "2g", 0, 0, 0.3917], ["Mg", "1c", 0.5, 0.5, 0], ["Mg", "2h", 0.5, 0.5, 0.2595], ["Ga", "1d", 0.5, 0.5, 0.5]], "relaxed_in": "r²SCAN", "starting_structure": "a calculated one from the Alexandria database"}, "values": {"plasma_frequency_eV": 3.79, "rms_fermi_velocity_1e5_m_per_s": 5.14, "resistivity_times_mean_free_path_1e-16_ohm_m2": 19.5, "lowest_plasma_frequency_eV": 3.53, "highest_plasma_frequency_eV": 3.91, "resistivity_times_mean_free_path_along_best_axis_1e-16_ohm_m2": 18.1, "resistivity_times_mean_free_path_along_worst_axis_1e-16_ohm_m2": 22.9}, "ground_state": {"method": "r²SCAN", "program": "dft", "energy_above_hull_meV_per_atom": 56, "magnetic_order": "none"}, "notes_on_the_results": {"notes": ["The plasma frequency is 3.91 eV in the ab plane and 3.53 along c, with a root mean square of 3.79. On their own k-mesh, these sums have 0.72 states per eV and atom at the Fermi level.", "The resistivity times λ is 18.1 × 10⁻¹⁶ Ω m² in the ab plane and 22.9 along c, with a harmonic mean of 19.5."]}, "run_times": {"this_property": ["r²SCAN single point with band energies (8 atoms, 196 k-points, bands at 40 k-points): 24 s on 4 vCPUs (AMD EPYC).", "r²SCAN single point with band energies, 4 runs (8 atoms, 196 k-points): from 8 s (bands at 207 k-points) to 15 s (bands at 320 k-points) on 16 vCPUs (AMD EPYC), summing to 46 s.", "BoltzTraP2, band interpolation and Boltzmann transport, 3 runs (8 atoms, 8 bands): from 7 s (40 irreducible k-points) to 9 s (207 irreducible k-points) on 4 vCPUs (Intel Xeon), summing to 23 s.", "Together these used 15 vCPU-minutes."]}}